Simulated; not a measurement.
{"formula": "Pu3I7Cl", "space_group": "P3m1", "property": "one free layer's structure and bands, and the energy to peel it off the crystal", "method": {"name": "r²SCAN+rVV10", "program": "dft", "known_error": "Layers with moments or a Hubbard U are all but untested against measurement, and in our tests of r²SCAN+rVV10 on others its exfoliation energies lay within the wide scatter of measurements for three crystals and 35% under the one measurement for a fourth, and of gapless layers only graphene has been compared, whose work function it put 0.3 eV too low."}, "notes": ["The layer's values leave out spin–orbit coupling.", "The free layer keeps the order of spins that it has within the crystal, and no other was tried.", "Without a Hubbard U, r²SCAN can turn an insulating oxide or halide with moments into a metal, so the real layer may have a gap.", "With f moments and little or no gap, the free layer can settle with other f orbitals filled than the crystal has, which isn't checked directly, and which probably made an exfoliation energy about 75% too large in one test.", "The crystal's spins or orbitals distort it. The bulk structure given here averages that out, but the layer keeps it, and its strain and contacts are counted from the distorted crystal.", "The shortest contact between the crystal's layers is I–I.", "The layer was relaxed with about 14 Å of vacuum between its images, keeping its symmetry, and wasn't tested for distortions or unstable vibrations. Its cell is converged to about 0.3% by its stress, with any steps made between relaxations in fixed cells.", "The space group and the ground state are the bulk crystal's, as are the sizes of the errors in the later notes, though their warnings about the method hold for the layer too.", "The remaining notes are on the crystal's structure and ground state.", "A partly filled 5f shell has several states in r²SCAN, and a calculation can end in one that is up to 0.1 eV per atom above the lowest, with another gap and another ranking of the magnetic orders. In our tests, r²SCAN's volumes for metals with moments on plutonium ran from 6% too small to 10% too large. In our tests, r²SCAN put plutonium's dihalides, Pu₂Cl₅ and Pu₂Br₅ 50 to 150 meV per atom below mixtures of the metal and the trihalide. That is doubtful, since a study of the phase diagram of Pu and PuCl₃ found no lower chloride (Los Alamos report LADC-5728).", "The ground state's moments on plutonium are the spins alone, without the orbital moments that spin–orbit coupling brings. The real moments on plutonium, and their order, may be quite different, and in many such metals they vanish.", "Without a U, r²SCAN+rVV10 can turn an insulating oxide or halide with moments into a metal.", "r²SCAN+rVV10 can give a metal moments that are too large, or that the real one lacks, and can choose the wrong order."], "caution": "The crystal's structure or ground state is in some doubt; see the notes after the results.", "structure": {"free_layer": {"layer_group_in_its_standard_setting": "cm11", "cell": {"a": 8.821, "b": 8.821, "gamma": 118.87}, "columns": ["element", "x", "y", "height_Å", "moment_within_its_sphere_μB"], "atoms": [["Pu", 0.5488, 0.4512, 0.043, 5.05], ["Pu", 0.0406, 0.4501, 0.046, 5.04], ["Pu", 0.5499, 0.9594, 0.046, 5.04], ["I", 0.3772, 0.6228, -1.812, -0.05], ["I", 0.8782, 0.1218, -1.765, -0.05], ["I", 0.3783, 0.1216, -1.748, -0.05], ["I", 0.8783, 0.6217, -1.748, -0.05], ["I", 0.2153, 0.2862, 1.805, -0.04], ["I", 0.7138, 0.7847, 1.805, -0.04], ["I", 0.2168, 0.7832, 1.812, -0.05], ["Cl", 0.715, 0.285, 1.36, -0.03]], "relaxed_in": "r²SCAN+rVV10"}, "bulk_crystal": {"cell": {"a": 8.882, "c": 6.834}, "sites": [["Pu", "3d", 0.1701, 0.8299, 0], ["I", "1a", 0, 0, 0.2658], ["I", "3d", 0.4992, 0.5008, 0.2651], ["I", "3d", 0.8317, 0.1683, 0.7491], ["Cl", "1b", "1/3", "2/3", 0.8048]], "relaxed_in": "r²SCAN+rVV10", "starting_structure": "a calculated one from the Alexandria database"}}, "values": {"exfoliation_energy_meV_per_Å2": 10.6, "exfoliation_energy_meV_per_atom": 66, "layer_band_gap_eV": 0.0, "layer_gap_of_one_spin_eV": 3.9, "layer_work_function_eV": 4.69, "layer_magnetic_order": "ferromagnetic", "layer_net_moment_μB_per_formula_unit": 16.0, "layer_thickness_between_outermost_nuclei_Å": 3.62, "layer_strain_when_freed_percent": {"least": -1.2, "greatest": 0.9}, "layer_spacing_in_the_crystal_Å": 6.83, "shortest_contact_between_layers_Å": 4.16}, "ground_state": {"method": "r²SCAN+rVV10", "program": "dft", "energy_above_hull_meV_per_atom": 36, "magnetic_order": "ferromagnetic", "kind_of_order_is_decided_in_this_method": false}, "notes_on_the_results": {"notes": ["The layer's bands touch or nearly do, so in this method any gap is under 0.05 eV.", "Those are one spin's bands, and the other spin has a gap.", "The remaining notes are on the crystal's structure and ground state.", "The magnetic order is undecided, since an order that lay near or below parallel spins in rougher runs has no final run on this structure.", "A distortion to a lower symmetry strains the crystal by up to 0.3% and shifts atoms by up to 0.03 Å, which is averaged out in the structure that is given.", "The ground state's Fermi level lies less than 0.1 eV above a gap of about 0.5 eV, with 1 electron between them for every 11 atoms. DFT can miss strong correlation in the 5f bands of plutonium, so the real states at the Fermi level may be quite different."]}, "run_times": {"this_property": ["r²SCAN+rVV10 single point, 8 runs (spin-polarised): from 13 min (11 atoms, 49 k-points, cell with vacuum) to 3.7 h (22 atoms, 280 k-points) on 16 vCPUs (Intel Xeon), summing to 17 h.", "r²SCAN+rVV10 single point (22 atoms, 280 k-points, spin-polarised): 3.1 h on 32 vCPUs (Intel Xeon).", "r²SCAN+rVV10 relaxation in a fixed cell, with its SCF unconverged, 2 runs (22 atoms, 28 k-points, spin-polarised, cell with vacuum): 37 to 48 min each on 16 vCPUs (Intel Xeon).", "r²SCAN+rVV10 relaxation in a fixed cell, 2 runs (22 atoms, 28 k-points, spin-polarised, cell with vacuum): 81 min (4 steps) and 2.1 h (5 steps) on 32 vCPUs (Intel Xeon).", "r²SCAN+rVV10 relaxation in a fixed cell, 3 runs (22 atoms, 28 k-points, spin-polarised, cell with vacuum): from 45 min (3 steps) to 68 min (4 steps) on 16 vCPUs, summing to 2.7 h.", "r²SCAN+rVV10 single point, with its SCF unconverged (22 atoms, 280 k-points, spin-polarised): 2.0 h on 32 vCPUs (Intel Xeon).", "r²SCAN+rVV10 single point, out of memory (22 atoms, 280 k-points, spin-polarised): 3 s on 32 vCPUs (Intel Xeon).", "r²SCAN+rVV10 single point with band energies, 2 runs (11 atoms, 49 k-points, spin-polarised, cell with vacuum): 17 min (bands at 78 k-points) and 24 min (bands at 80 k-points) on 16 vCPUs (Intel Xeon).", "Together these used 618 vCPU-hours."]}}